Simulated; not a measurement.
{"formula": "SrAgRhF6", "space_group": "P312", "property": "large polarons", "method": {"name": "r²SCAN, by Fröhlich's model and Feynman's solution of it, from the band masses, the Born charges and the vibrations at Γ", "program": "dft", "known_error": "In our tests on six simple semiconductors and halides, the electrons' coupling lay within 20% of the value that follows from measurements in five (listed by Devreese, arXiv:cond-mat/0004497) and was half of it in CuCl (whose measured phonon we took from memory), and holes, edges of d or f bands and compounds of Pb, Bi or Po weren't tested."}, "notes": ["Masses are in electron masses, at the polar phonons' energy from each band edge, and α is the Fröhlich coupling. The model leaves out short-range forces, which can trap a carrier whatever its α.", "Here k is in the reciprocal vectors of the cell that is given.", "The remaining notes are on the crystal's structure and ground state.", "r²SCAN puts Cu's and Ag's filled d levels too high, so such a compound's gap is typically 1 to 2 eV too narrow, and can close."], "caution": "Some of these results are doubtful; see the notes after them.", "values": {"electron_frohlich_coupling": null, "electron_polaron_binding_meV": null, "electron_polaron_mass_m_e": null, "hole_frohlich_coupling": null, "hole_polaron_binding_meV": null, "hole_polaron_mass_m_e": null, "mean_longitudinal_polar_phonon_meV": null}, "structure": {"cell": {"a": 5.774, "c": 4.96}, "sites": [["Ag", "1a", 0, 0, 0], ["Sr", "1d", "1/3", "2/3", 0.5], ["Rh", "1e", "2/3", "1/3", 0], ["F", "6l", 0.3882, 0.0447, 0.7728]], "relaxed_in": "r²SCAN", "starting_structure": "a calculated one from the Alexandria database"}, "ground_state": {"method": "r²SCAN", "program": "dft", "energy_above_hull_meV_per_atom": 49, "magnetic_order": "none"}, "notes_on_the_results": {"notes": ["A vibration at Γ is imaginary, at 43i cm⁻¹, so the crystal would distort. That vibration's kinetic energy is 46% F, 38% Ag and 13% Rh.", "ε∞ is 2.54. What follows is for the undistorted crystal, and leaves out any vibration that stays imaginary with the long wave's own field. By the others, 1/ε∞ − 1/ε₀, as a mean over directions, is 0.214. The longitudinal polar modes that screen most lie between 15 and 68 meV. One mean stands for them only roughly. Of all this, only ε∞ counts as a value.", "Electrons, at a point near k = (0.33, 0.33, 0.15): the conductivity mass is 4.8, and α uses ⟨√m⟩² = 4.9. Summed over the polar modes, α is 9.42, and with a mean phonon of 38 meV the length √(ħ/2mω) is 4.5 Å. The polaron is bound by 465 meV, and its mass is 400. The polaron's binding and mass are unsure, since so strongly coupled a carrier may well trap itself and hop, which a large polaron's model doesn't describe. At 0.57 Å⁻¹ from this edge the band is still within 0.05 eV of it, where even the heaviest fitted mass would put it 0.20 eV away. So the band is flatter along that way than the model takes it to be, or has another valley there, and these carriers' values are rough. Another valley at a point near k = (0.04, 0.04, 0.26), 0.08 eV further from the gap, is left out. None of these numbers for the electrons counts as a value, since the crystal would distort.", "Holes, at M: the conductivity mass is 12, and α uses ⟨√m⟩² = 18. Summed over the polar modes, α is 18.19, and with a mean phonon of 38 meV the length √(ħ/2mω) is 2.3 Å. The polaron is bound by 1430 meV, and its mass is 97000. With the band's anisotropy, the coupling is taken to add to the polaron's mass as α = 25.47 would in a round band. By direction and band, the masses run from about 5.4 to 110 or more, so one mass stands for them only roughly. The polaron's binding and mass are unsure, since so strongly coupled a carrier may well trap itself and hop, which a large polaron's model doesn't describe. None of these numbers for the holes counts as a value, since the crystal would distort, and since in r²SCAN another valley at a point near k = (0.66, −0.33, 0.09), or a flat stretch of the band, lies within 0.05 eV of their edge, and the model leaves that out."]}, "run_times": {"this_property": ["r²SCAN DFPT Γ-point phonons, permittivity and Born charges with their ground state (9 atoms, 150 k-points, further k-points of its own for the field's response): 29 s on 16 vCPUs (AMD EPYC).", "r²SCAN single point with band energies (9 atoms, 80 k-points, bands at 197 k-points): 7 s on 16 vCPUs (AMD EPYC).", "r²SCAN single point with band energies, 7 runs (9 atoms, 80 k-points): from 10 s (bands at 1 k-point) to 26 s (bands at 98 k-points) on 4 vCPUs (AMD EPYC), summing to 1.8 min.", "Together these used 17 vCPU-minutes."]}}